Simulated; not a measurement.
{"formula": "Rb4Y3PuTe8", "space_group": "R-3m", "property": "effective masses", "method": {"name": "r²SCAN+rVV10 without spin–orbit coupling or phonons, as the bare bands' conductivity masses, averaged over each edge's carriers at 300 K", "program": "The DFT code and BoltzTraP2 26.3.1", "known_error": "We have no test on magnets or on bands as narrow as its electrons', whose masses depend strongly on the functional, and whose real carriers often hop as small polarons."}, "notes": ["A carrier's mass is the harmonic mean over directions.", "The distance to the next band is the least at one k-point, among the states within 0.1 eV of the edge.", "The masses are averaged over magnetic domains.", "The moments are held in their order, which a real crystal may have lost at 300 K. Another order, even of nearly the same energy, can halve or double a heavy mass.", "Values are capped at 50 mₑ. A heavier mass is only rough, and the interpolation's noise can make it far too light.", "The calculated cell is nearly 8 copies of a smaller one. That folds the bands, so the next band can be the same one, brought from another wavevector.", "In reality an actinide's 5f bands are much changed by spin–orbit coupling and by correlation, which are left out, so the figures for any edge that is made of them are only a rough guide.", "The remaining notes are on the crystal's structure and ground state.", "A partly filled 5f shell has several states in r²SCAN, and a calculation can end in one that is up to 0.1 eV per atom above the lowest, with another gap and another ranking of the magnetic orders.", "With moments on an open 5f shell, the gap in r²SCAN+rVV10 was typically one to two thirds of HSE06's in our tests, both without spin–orbit coupling, which may narrow them.", "r²SCAN+rVV10 can choose the wrong magnetic order, or give one to a crystal that really has none."], "caution": "Some of these results are doubtful; see the notes after them.", "structure": {"cell": {"a": 9.043, "c": 25.248}, "sites": [["Rb", "3a", 0, 0, 0], ["Rb", "9e", 0.5, 0, 0], ["Y", "9d", 0.5, 0, 0.5], ["Pu", "3b", 0, 0, 0.5], ["Te", "6c", 0, 0, 0.2339], ["Te", "18h", 0.1643, 0.8357, 0.0991]], "relaxed_in": "r²SCAN+rVV10", "starting_structure": "a calculated one from the Alexandria database"}, "values": {"electron_mass_mₑ": 20, "electron_masses_by_direction_mₑ": {"in the ab plane": 14, "along c": "over 50"}, "electron_density_of_states_mass_mₑ": 8.9, "effective_density_of_conduction_states_at_300_K_per_cm3": 6.7e+20, "distance_to_the_next_conduction_band_of_its_spin_eV": 0.01, "hole_mass_mₑ": 0.96, "hole_masses_by_direction_mₑ": {"in the ab plane": 0.67, "along c": 7.6}, "hole_density_of_states_mass_mₑ": 1.3, "effective_density_of_valence_states_at_300_K_per_cm3": 3.5e+19, "distance_to_the_next_valence_band_of_its_spin_eV": 0.04}, "ground_state": {"method": "r²SCAN+rVV10", "program": "dft", "energy_above_hull_meV_per_atom": 0, "magnetic_order": "antiferromagnetic", "kind_of_order_is_decided_in_this_method": false}, "notes_on_the_results": {"notes": ["Electrons: 13.7 mₑ in the ab plane and 150 along c, with a harmonic mean of 19.6. Their density-of-states mass, with all bands and valleys, is 8.90 mₑ. At the edge's own wavevector, the next band of its spin lies 0.11 eV higher. Among the states within 0.1 eV of the edge, that vertical distance falls to about 0.01 eV.", "The gap of these bands, 0.86 eV, is well under HSE06's, 1.95, so their edges may be other states than the real ones, or have other shapes.", "The remaining notes are on the crystal's structure and ground state.", "The ground state's moments on plutonium are the spins alone, without the orbital moments that spin–orbit coupling brings. The real moments on plutonium, and their order, may be quite different, or they may vanish.", "The magnetic order is undecided, since the lowest states are too close to rank with confidence.", "The gap depends on the order: in r²SCAN+rVV10 and on the same k-points, another state, with a net moment of 5.0 μB per formula unit, has a gap that is 0.17 eV narrower.", "In its magnetic order, a distortion strains the crystal by up to 0.3%, which is averaged out in the structure that is given."]}, "run_times": {"this_property": ["r²SCAN+rVV10 single point with band energies, 7 runs (32 atoms, 32 k-points, spin-polarised): from 2.8 min (bands at 1 k-point) to 18 min (bands at 257 k-points) on 16 vCPUs, summing to 71 min.", "BoltzTraP2, band interpolation and Boltzmann transport (32 atoms, 12 bands, 648 irreducible k-points): 14 s on 4 vCPUs (AMD EPYC).", "Together these used 19 vCPU-hours."]}}